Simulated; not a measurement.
{"formula": "RbAgOsCl6", "space_group": "P1", "property": "orbital make-up of the electronic states", "method": {"name": "r²SCAN+rVV10, with Löwdin's projections of the states", "program": "our DFT code", "known_error": "In our tests on 61 crystals, our DFT code and VASP agreed within 0.05 eV on a centre and 1 point on a share nine times in ten, but another choice of orbitals often changes a share by 10 to 60% of itself, and typically moves a centre by 0.1 eV, or by 0.3 for an early metal's d and 0.7 for a metal's p."}, "notes": ["Our DFT code projects the states on free atoms' orbitals, made orthogonal by Löwdin's method, and our own script averages over energy, so counts and shares are approximate.", "A shell's centre is the mean energy of the middle 80% of its filled states, over all its element's atoms, and its marks are the means around their 10% and 90% points. Its count includes its share of the bonds, so a formally empty shell has one too.", "Energies are from the valence-band top, and states are counted down to −12 eV, or −17 for Rb 4p and Cl 3p. A shell may have gaps between its marks, so its centre is a mean and needn't be a level. Weight in a distant band can pull a mark far out, and the centre too.", "The shares of the highest filled and the lowest empty state are means over any states that are degenerate with them. Those within 0.3 eV can differ, since a flatter band nearby can outweigh that state.", "The rest of the states lies in shells that aren't named, such as most elements' outer s, or in no orbital, as between the atoms. Most metals' empty p shells aren't projected on, so their neighbours' counts and shares take in part of that weight.", "These states are calculated without spin–orbit coupling, which would split Os 5d and Rb 4p.", "The remaining notes are on the crystal's structure and ground state.", "Without a U, the gap in r²SCAN+rVV10 of a compound with moments on an open d shell can be several times too narrow.", "The magnetic orders were compared without spin–orbit coupling, which is strong on Os, and can change which is lowest.", "r²SCAN+rVV10 can choose the wrong magnetic order, or give one to a crystal that really has none."], "caution": "The crystal's structure or ground state is in some doubt; see the notes after the results.", "values": {"filled_shells": {"Rb 4p": {"electrons_per_atom": 6.0, "centre_eV": -10.34, "lower_mark_eV": -10.5, "upper_mark_eV": -10.2}, "Ag 4d": {"electrons_per_atom": 9.9, "centre_eV": -2.49, "lower_mark_eV": -4.1, "upper_mark_eV": -1.2}, "Os 5d": {"electrons_per_atom": 6.1, "centre_eV": -3.57, "lower_mark_eV": -5.8, "upper_mark_eV": -0.4}, "Cl 3p": {"electrons_per_atom": 5.4, "centre_eV": -3.52, "lower_mark_eV": -5.6, "upper_mark_eV": -1.5}}, "shares_within_0.3_eV_of_the_valence_band_top_percent": {"Os 5d": 60, "Cl 3p": 33, "Ag 4d": 4, "the rest": 3}, "shares_within_0.3_eV_of_the_conduction_band_bottom_percent": {"Os 5d": 68, "Cl 3p": 28, "Ag 4d": 1, "the rest": 3}, "shares_of_the_highest_filled_state_percent": {"Os 5d": 60, "Cl 3p": 35, "Ag 4d": 3, "the rest": 2}, "shares_of_the_lowest_empty_state_percent": {"Os 5d": 70, "Cl 3p": 25, "the rest": 4}}, "structure": {"cell": {"a": 6.733, "b": 8.532, "c": 17.74, "alpha": 93.04, "beta": 93.15, "gamma": 107.55}, "sites": [["Rb", "1a", 0, 0, 0], ["Rb", "1a", 0.0829, 0.547, 0.7785], ["Rb", "1a", 0.2431, 0.9222, 0.4721], ["Rb", "1a", 0.5374, 0.5846, 0.2644], ["Ag", "1a", 0.3614, 0.9696, 0.1989], ["Ag", "1a", 0.5711, 0.3538, 0.9684], ["Ag", "1a", 0.9056, 0.9026, 0.6883], ["Ag", "1a", 0.9753, 0.3898, 0.5037], ["Os", "1a", 0.1616, 0.5552, 0.0181], ["Os", "1a", 0.4861, 0.0793, 0.7667], ["Os", "1a", 0.5783, 0.5767, 0.5239], ["Os", "1a", 0.8926, 0.0866, 0.2809], ["Cl", "1a", 0.0021, 0.8542, 0.2937], ["Cl", "1a", 0.0457, 0.1817, 0.4034], ["Cl", "1a", 0.1027, 0.7286, 0.1175], ["Cl", "1a", 0.1678, 0.9709, 0.8221], ["Cl", "1a", 0.2, 0.3679, 0.9229], ["Cl", "1a", 0.2091, 0.2065, 0.2239], ["Cl", "1a", 0.2939, 0.0134, 0.6495], ["Cl", "1a", 0.3011, 0.5072, 0.6019], ["Cl", "1a", 0.3361, 0.5756, 0.424], ["Cl", "1a", 0.3984, 0.7731, 0.9707], ["Cl", "1a", 0.4327, 0.4929, 0.0863], ["Cl", "1a", 0.4622, 0.3406, 0.7708], ["Cl", "1a", 0.5409, 0.8211, 0.763], ["Cl", "1a", 0.5511, 0.2981, 0.5031], ["Cl", "1a", 0.5755, 0.9627, 0.3333], ["Cl", "1a", 0.6538, 0.8586, 0.5478], ["Cl", "1a", 0.6712, 0.1371, 0.8872], ["Cl", "1a", 0.7283, 0.9689, 0.1609], ["Cl", "1a", 0.8021, 0.1792, 0.707], ["Cl", "1a", 0.8083, 0.3227, 0.2661], ["Cl", "1a", 0.828, 0.5913, 0.6248], ["Cl", "1a", 0.8333, 0.62, 0.4361], ["Cl", "1a", 0.8918, 0.6128, 0.942], ["Cl", "1a", 0.911, 0.3423, 0.0672]], "relaxed_in": "r²SCAN+rVV10", "starting_structure": "a calculated one from the Alexandria database"}, "ground_state": {"method": "r²SCAN+rVV10", "program": "our DFT code", "energy_above_hull_meV_per_atom": 60, "magnetic_order": "ferrimagnetic", "kind_of_order_is_decided_in_this_method": false}, "notes_on_the_results": {"notes": ["The highest energy at which Rb 4p holds most of the states is −10.11 eV, and the next band begins 3.65 eV above that.", "The remaining notes are on the crystal's structure and ground state.", "The crystal's relaxation began in space group P312 with 9 atoms in the primitive cell, and didn't keep that symmetry.", "The magnetic order is undecided, since the orders that were compared may have ended in different structures or states. Its opposed Os moments are equal, as in an antiferromagnet, and it counts as ferrimagnetic only because no symmetry relates their sites.", "The ground state's band edges weren't searched for again with spin–orbit coupling, so its gap with that may be too wide.", "Its opposed moments are nearly equal and cancel, but no symmetry relates their sites, so its two spins' bands differ."]}, "run_times": {"this_property": ["Our DFT code, r²SCAN+rVV10 single point with density of states (36 atoms, 60 k-points, 252-point k-mesh for the density of states, spin-polarised): 40 min on 16 vCPUs (Intel Xeon)."]}}